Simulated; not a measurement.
{"formula": "Pd3PtGa", "space_group": "Pnma", "property": "orbital make-up of the electronic states", "method": {"name": "r²SCAN, with Löwdin's projections of the states", "program": "our DFT code", "known_error": "In our tests on 61 crystals, our DFT code and VASP agreed within 0.05 eV on a centre and 1 point on a share nine times in ten, but another choice of orbitals often changes a share by 10 to 60% of itself, and typically moves a centre by 0.1 eV, or by 0.3 for an early metal's d and 0.7 for a metal's p."}, "notes": ["Our DFT code projects the states on free atoms' orbitals, made orthogonal by Löwdin's method, and our own script averages over energy, so counts and shares are approximate.", "A shell's centre is the mean energy of the middle 80% of its filled states, over all its element's atoms, and its marks are the means around their 10% and 90% points. Its count includes its share of the bonds, so a formally empty shell has one too.", "Energies are from the Fermi level, and states are counted down to −12 eV, or −17 for Ga 4s and Ga 4p. A shell may have gaps between its marks, so its centre is a mean and needn't be a level. Weight in a distant band can pull a mark far out, and the centre too.", "Densities of states are of both spins, and are converged to about 5%, except beside narrow peaks and in dips. Those at the Fermi level are averaged over about 0.1 eV, so beside a steep edge they take in its tail.", "The rest of the states lies in shells that aren't named, such as most elements' outer s, or in no orbital, as between the atoms. Most metals' empty p shells aren't projected on, so their neighbours' counts and shares take in part of that weight.", "These states are calculated without spin–orbit coupling, which would split Pt 5d."], "caution": "The crystal's structure or ground state is in some doubt; see the notes after the results.", "values": {"filled_shells": {"Pd 4d": {"electrons_per_atom": 9.3, "centre_eV": -2.68, "lower_mark_eV": -4.8, "upper_mark_eV": -0.7}, "Pt 5d": {"electrons_per_atom": 9.0, "centre_eV": -2.95, "lower_mark_eV": -5.1, "upper_mark_eV": -0.6}, "Ga 4s": {"electrons_per_atom": 1.1, "centre_eV": -7.2, "lower_mark_eV": -8.7, "upper_mark_eV": -1.8}, "Ga 4p": {"electrons_per_atom": 2.0, "centre_eV": -4.05, "lower_mark_eV": -6.1, "upper_mark_eV": -1.3}}, "states_at_the_fermi_level_per_eV_per_atom": 0.77, "mean_states_per_eV_per_atom_in_ranges_from_the_fermi_level": {"−1.5 to 0 eV": 1.31, "−0.3 to 0 eV": 1.07, "0 to 0.3 eV": 0.46, "0 to 1.5 eV": 0.34}, "shares_at_the_fermi_level_percent": {"Pd 4d": 62, "Pt 5d": 22, "Ga 4p": 5, "Ga 4s": 3, "the rest": 8}, "states_at_the_fermi_level_per_eV_per_atom_of_its_element": {"Pd 4d": 0.8, "Pt 5d": 0.84, "Ga 4s": 0.12, "Ga 4p": 0.19}}, "structure": {"cell": {"a": 5.414, "b": 4.151, "c": 13.217}, "sites": [["Pd", "4c", 0.1285, 0.25, 0.0352], ["Pd", "4c", 0.1935, 0.25, 0.6492], ["Pd", "4c", -0.0049, 0.25, 0.2325], ["Pt", "4c", 0.1225, 0.25, 0.4359], ["Ga", "4c", 0.2069, 0.25, 0.8449]], "relaxed_in": "r²SCAN", "starting_structure": "a calculated one from the Alexandria database"}, "ground_state": {"method": "r²SCAN", "program": "our DFT code", "energy_above_hull_meV_per_atom": 31, "magnetic_order": "none"}, "notes_on_the_results": {"notes": ["Within 1.5 eV of the Fermi level the density of states, per eV and atom and averaged over about 0.1 eV, is highest (1.71) at the lower end of that range. Within 1.5 eV of the Fermi level it is lowest (0.24) at +1.20 eV.", "The remaining notes are on the crystal's structure and ground state.", "The crystal's relaxation moved far from the starting structure."]}, "run_times": {"this_property": ["Our DFT code, r²SCAN single point with density of states (20 atoms, 189 k-points, 960-point k-mesh for the density of states): 1.8 min on 16 vCPUs (Intel Xeon)."]}}